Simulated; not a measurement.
{"formula": "CuWO4", "space_group": "P-1", "property": "the band gap in LAK, TASK, mTASK or HLE17, semilocal stand-ins for a hybrid", "method": {"name": "a meta-GGA made for gaps, starting from the crystal as relaxed in r²SCAN", "program": "VASP 6.6.1", "settings": {"functional": "mTASK"}, "run_in": "mTASK", "in_general": "Each meta-GGA is self-consistent on the ground state's structure and magnetic order, without spin–orbit coupling. Against measured gaps, our mean signed errors for s–p semiconductors and for insulators over 4.5 eV were: TASK +0.1 and −0.5 eV, mTASK +0.4 and +0.5, LAK −0.2 and −2.4, HLE17 −0.3 and −1.7, and r²SCAN −0.6 and −2.5. All were low for oxides with empty d shells, and TASK averaged −0.7 in oxides and fluorides. VASP gives the levels, and our own scripts find the band edges. Any check in GPAW calls Libxc through a wrapper of our own for LAK and HLE17, and makes some of its PAW files afresh."}, "structure": {"cell": {"a": 4.72, "b": 4.874, "c": 5.874, "alpha": 87.78, "beta": 82.03, "gamma": 86.96}, "sites": [["Cu", "2i", 0.0065, 0.2476, 0.3447], ["W", "2i", 0.4779, 0.2551, 0.8279], ["O", "2i", 0.2348, 0.9036, 0.3806], ["O", "2i", 0.2491, 0.4297, 0.649], ["O", "2i", 0.2832, 0.9485, 0.911], ["O", "2i", 0.2858, 0.4289, 0.1206]], "relaxed_in": "r²SCAN", "starting_structure": "a measured one from the Crystallography Open Database"}, "values": {"band_gap_in_mTASK_in_eV": 1.55, "excess_of_the_least_direct_gap_over_the_band_gap_in_mTASK_in_eV": 0.02}, "notes_on_the_results": {"notes": ["Band gap in mTASK, by VASP, on the structure and in the magnetic order that r²SCAN gave: 1.55 eV, indirect. The least direct gap is 1.57 eV. That is in the zone of the magnetic cell, which is twice as large as the crystal's primitive cell and folds its bands.", "Band gap in r²SCAN itself, by our DFT code in the ground state: 1.28 eV, indirect.", "Moments within atomic spheres in mTASK: Cu 0.72 μB (r²SCAN has 0.68)."]}, "run_times": {"this_calculation": ["VASP, mTASK ground state and band-edge search, including its r²SCAN start (24 atoms, 36 k-points, spin-polarised): 73 min on 16 vCPUs (AMD EPYC)."]}}